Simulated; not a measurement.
{"formula": "Ga3AsSe3", "space_group": "Cm", "property": "phonon spectrum", "method": {"name": "harmonic phonons by finite displacements in r²SCAN+rVV10", "program": "The DFT code for the forces and phonopy 4.13 for the dynamical matrices, with our own scripts for the force constants, their interpolation and the sums", "known_error": "In our tests of r²SCAN on insulators without moments, the highest optical frequency at Γ, without any longitudinal shift, was typically 1.3% from the measured one (91 crystals) and the entropy at 298 K 1.2% (62), with nine in ten within about 6 and 4%, but one soft polar mode was 30% too low. Those tests had phonopy's usual interpolation, and not this one, which hasn't been tested against measurement. It's least sure for the softest sound waves, which it can make too stiff or too soft, and so for the displacements, above all in layers, chains or molecules."}, "notes": ["The force constants are from frozen waves at 6 distinct wavevectors, on a superlattice that is at least 7 Å across.", "The LO–TO splitting is from Born charges and ε∞ found by perturbation theory with r²SCAN.", "The optical frequencies at Γ are without the shift of the longitudinal modes.", "On a superlattice under 10 Å across the displacements may be off by 5% or more, since it has few of the long waves on which they rest.", "The sums over the modes are given whether or not the crystal survives to each temperature, and leave out anharmonicity and thermal expansion.", "An instability between the calculated wavevectors could be missed, as could a weak one to a uniform strain.", "The Debye temperature is that of a Debye spectrum with the same mean frequency, and can lie far from the usual one, which rests on the sound waves.", "Wavevectors q are in the reciprocal axes of the conventional cell."], "caution": "The crystal's structure or ground state is in some doubt; see the notes after the results.", "structure": {"cell": {"a": 12.975, "b": 3.88, "c": 6.787, "beta": 99.2}, "sites": [["Ga", "2a", 0, 0, 0], ["Ga", "2a", 0.2313, 0, 0.7664], ["Ga", "2a", 0.4937, 0, 0.5056], ["As", "2a", 0.4231, 0, 0.8157], ["Se", "2a", 0.1821, 0, 0.0816], ["Se", "2a", 0.6821, 0, 0.5427], ["Se", "2a", 0.9213, 0, 0.3095]], "relaxed_in": "r²SCAN+rVV10", "starting_structure": "a calculated one, made by putting other elements into a structure from the Materials Project or the Crystallography Open Database and relaxing it with the learned potential PET-OMat"}, "values": {"has_imaginary_modes": false, "highest_frequency_cm-1": 307, "optical_frequencies_at_gamma_cm-1": [45, 61, 69, 78, 93, 114, 157, 190, 193, 199, 214, 215, 242, 256, 258, 266, 283, 295], "highest_longitudinal_frequency_at_gamma_cm-1": 307, "frequencies_at_zone_boundary_cm-1": {"q = (0, 0, 1/2)": [40, 40, 53, 62, 63, 75, 80, 106, 116, 147, 167, 190, 193, 213, 228, 250, 256, 256, 270, 282, 304], "q = (1, 0, 0)": [40, 43, 43, 46, 53, 70, 78, 87, 103, 151, 189, 191, 206, 215, 220, 250, 257, 258, 267, 295, 307], "q = (1, 0, 1/2)": [45, 49, 50, 65, 75, 80, 86, 91, 109, 147, 169, 182, 191, 213, 234, 248, 256, 260, 270, 292, 301], "q = (1/2, 1/2, 1/2)": [53, 62, 76, 83, 86, 94, 97, 111, 122, 185, 193, 202, 208, 220, 227, 234, 241, 254, 267, 276, 291], "q = (1/2, 1/2, 0)": [61, 78, 87, 90, 94, 103, 107, 111, 119, 171, 183, 190, 206, 221, 223, 234, 248, 254, 262, 277, 289]}, "dispersion_cm-1": {"(ζ, 0, 0)": {"ζ = 0": [0, 0, 0, 45, 61, 69, 78, 93, 116, 160, 190, 193, 201, 214, 215, 244, 256, 258, 269, 292, 307], "ζ = 1/4*": [13, 13, 29, 45, 60, 67, 79, 90, 113, 160, 191, 193, 200, 215, 215, 246, 256, 258, 268, 292, 307], "ζ = 1/2*": [25, 25, 45, 54, 59, 62, 79, 83, 108, 159, 191, 191, 202, 215, 217, 249, 255, 258, 268, 293, 307], "ζ = 3/4*": [35, 36, 44, 53, 56, 69, 78, 82, 104, 155, 189, 191, 205, 215, 219, 250, 256, 258, 267, 295, 307], "ζ = 1": [40, 43, 43, 46, 53, 70, 78, 87, 103, 151, 189, 191, 206, 215, 220, 250, 257, 258, 267, 295, 307]}, "(0, ζ, 0)": {"ζ = 0": [0, 0, 0, 47, 61, 69, 79, 93, 114, 157, 193, 199, 199, 214, 226, 242, 256, 266, 275, 283, 295], "ζ = 1/4*": [40, 53, 68, 73, 79, 92, 99, 111, 121, 158, 188, 190, 207, 212, 227, 241, 246, 263, 268, 280, 291], "ζ = 1/2*": [65, 76, 79, 92, 96, 104, 109, 112, 117, 172, 183, 189, 206, 221, 222, 237, 245, 254, 264, 277, 288], "ζ = 3/4*": [53, 61, 70, 73, 81, 90, 96, 110, 113, 152, 180, 196, 205, 216, 223, 242, 251, 259, 267, 283, 295], "ζ = 1": [40, 43, 43, 46, 53, 70, 78, 87, 103, 151, 189, 191, 206, 215, 220, 250, 257, 258, 267, 295, 307]}, "(0, 0, ζ)": {"ζ = 0": [0, 0, 0, 45, 61, 69, 78, 93, 114, 157, 190, 193, 200, 215, 220, 252, 258, 260, 267, 285, 303], "ζ = 1/8*": [13, 15, 25, 45, 66, 68, 79, 91, 115, 156, 189, 190, 199, 214, 221, 252, 257, 259, 268, 284, 303], "ζ = 1/4*": [26, 28, 46, 47, 67, 78, 79, 85, 118, 153, 180, 190, 197, 214, 224, 251, 257, 258, 269, 283, 303], "ζ = 3/8*": [35, 37, 50, 58, 65, 77, 80, 96, 119, 149, 171, 190, 194, 213, 227, 250, 256, 257, 270, 282, 304], "ζ = 1/2": [40, 40, 53, 62, 63, 75, 80, 106, 116, 147, 167, 190, 193, 213, 228, 250, 256, 256, 270, 282, 304]}}, "density_of_states": {"bin_width_cm-1": 20, "percent_of_modes": [0, 1, 8, 11, 12, 8, 2, 3, 3, 10, 8, 7, 12, 8, 6, 1]}, "mean_frequency_cm-1": 167, "mean_frequency_by_element_cm-1": {"Ga": 176, "As": 191, "Se": 149}, "debye_temperature_of_the_mean_frequency_K": 320, "widest_gap_cm-1": 20, "branch_groups": [{"branches": 9, "range_cm-1": [0, 127], "kinetic_energy_percent": {"Se": 49, "Ga": 41, "As": 11}}, {"branches": 12, "range_cm-1": [147, 307], "kinetic_energy_percent": {"Ga": 45, "Se": 39, "As": 17}}], "zero_point_energy_meV_per_atom": 31.0, "vibrational_free_energy_meV_per_atom": {"50 K": 30, "100 K": 26, "200 K": 5, "298 K": -26, "600 K": -165, "1000 K": -409}, "vibrational_entropy_J_per_K_mol_atoms": {"50 K": 4.7, "100 K": 12.8, "200 K": 26.0, "298 K": 35.1, "600 K": 51.9, "1000 K": 64.5}, "isochoric_heat_capacity_J_per_K_mol_atoms": {"50 K": 8.0, "100 K": 15.7, "200 K": 21.7, "298 K": 23.4, "600 K": 24.5, "1000 K": 24.8}, "isochoric_specific_heat_at_298_K_J_per_g_K": 0.314, "mean_on_site_force_constant_N_per_m": {"Ga": 157, "As": 191, "Se": 129}, "rms_displacement_along_one_axis_at_298_K_Å": {"Ga": 0.103, "As": 0.093, "Se": 0.107}, "rms_displacement_along_one_axis_at_0_K_Å": {"Ga": 0.044, "As": 0.041, "Se": 0.045}, "rms_displacement_by_axis_at_298_K_Å": {"Ga": {"a": 0.102, "b": 0.102, "c": 0.103}, "As": {"a": 0.09, "b": 0.095, "c": 0.093}, "Se": {"a": 0.102, "b": 0.117, "c": 0.102}}}, "ground_state": {"method": "r²SCAN+rVV10", "program": "dft", "energy_above_hull_meV_per_atom": 10, "magnetic_order": "none"}, "notes_on_the_results": {"notes": ["For the interpolation, each force constant, apart from the dipoles' part, which is summed by Ewald's method, is shared among its pair's periodic images, with weights that fall as the seventh power of their distance, and the shares are then adjusted to meet Born and Huang's conditions of rotational invariance and zero stress. That leaves the modes at the superlattice's own wavevectors as they were calculated.", "The zone's boundary is listed only where a wave doubles the cell. The softest mode there has 79% of its kinetic energy on Se and 19% on Ga, and moves the atoms mostly along b. Se moves furthest.", "The dispersion's lines are in the reciprocal axes of the conventional cell, and run from Γ up to the wave that doubles the primitive cell. A point with * is interpolated, which is least sure for the lowest branches, and can make a real mode imaginary, or an imaginary one real. At ζ = 0 the longitudinal modes have their shift for that direction. On a superlattice under 10 Å across, a low mode with * can be off by half or more, as one was in our test of HfVGe.", "The remaining notes are on the crystal's structure and ground state.", "At its size, the gap in r²SCAN+rVV10 is typically 20 to 40% too narrow, by our tests, and can be under half the real one."]}, "run_times": {"this_property": ["r²SCAN+rVV10 single point, 113 runs: from 13 s (7 atoms, 384 k-points) to 39 s (14 atoms, 192 k-points) on 16 vCPUs (AMD EPYC), summing to 54 min.", "r²SCAN DFPT permittivity and Born charges with their ground state (7 atoms, 128 k-points, 363-point k-mesh for the density and further k-points of its own for the field's response): 86 s on 16 vCPUs (AMD EPYC).", "phonopy, phonon spectrum and thermal properties from given force constants (7 atoms): 3 s on 4 vCPUs (Intel Xeon).", "phonopy, phonon spectrum and thermal properties from given force constants (7 atoms): 9 s on 1 vCPU (Intel Xeon).", "phonopy, phonon density of states from given force constants (7 atoms): 4 s on 1 vCPU (Intel Xeon).", "phonopy, phonon dispersion from given force constants (7 atoms): 1 s on 1 vCPU (Intel Xeon).", "Together these used 15 vCPU-hours."]}}